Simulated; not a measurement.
{"formula": "Hf2FeRu", "space_group": "P4/mmm", "property": "altermagnetism and spin splitting", "method": {"name": "r²SCAN", "program": "dft", "known_error": "Its classing of a given order agreed with a second analysis for all 137 antiferromagnets in our tests, so it is as sure as the calculated order and structure."}, "notes": ["The values leave out spin–orbit coupling.", "The remaining notes are on the crystal's structure and ground state.", "r²SCAN puts the magnetic metals Cr, Fe and Co too low in energy beside many of their compounds, so one that has been made can seem unstable, most of all where that element is among its competing phases.", "r²SCAN can give a metal moments that are too large, or that the real one lacks, and can choose the wrong order."], "values": {"is_altermagnet": false, "largest_spin_moment_within_a_sphere_μB": 1.17}, "structure": {"cell": {"a": 4.508, "c": 3.196}, "sites": [["Hf", "2e", 0, 0.5, 0.5], ["Fe", "1a", 0, 0, 0], ["Ru", "1c", 0.5, 0.5, 0]], "relaxed_in": "r²SCAN", "starting_structure": "a calculated one from the Alexandria database"}, "ground_state": {"method": "r²SCAN", "program": "dft", "energy_above_hull_meV_per_atom": 45, "magnetic_order": "antiferromagnetic"}, "notes_on_the_results": {"notes": ["In the calculated order, spins are parallel out to 3.20 Å, and opposed in all of the Fe–Fe pairs at 4.51 Å and in all at 5.53 Å. The real crystal's pattern can be another.", "It isn't an altermagnet, since a translation takes one spin's atoms to the other's, which makes the two spins' bands the same at every k-point. None of the orders that were searched is one."]}}